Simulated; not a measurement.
{"formula": "YbMn(PO4)2", "space_group": "P-1", "property": "refractive index and optical absorption", "method": {"name": "r²SCAN+U by independent particles, moved to HSE06's gap, without excitons, local fields, phonons or spin–orbit coupling", "program": "dft", "known_error": "We have no test on compounds of ytterbium, and in our tests on 54 other crystals with direct gaps over 1.2 eV, it missed the refractive index measured below the gap by 3% on average."}, "notes": ["Spin–orbit coupling, which is left out, splits a partly filled f shell, and may change the gap and this spectrum markedly.", "HSE06 can hold up moments and open a false gap in a compound that is really a metal, as many with one d electron or a mixed valence are.", "The onsets share the error of HSE06's gap. In our tests on 44 magnetic insulators of 3d metals, HSE06 missed the measured gap, mostly an edge of absorption, by 0.7 eV on average, and was usually too wide.", "The remaining notes are on the crystal's structure and ground state.", "r²SCAN binds trivalent Yb too weakly, by about 0.6 eV for each Yb atom beyond its usual error, and divalent YbCl₂ by 0.4, in our tests against measurement. It also puts Yb's filled 4f levels too high, which narrows the gap of a compound of divalent Yb or closes it.", "Beside the open 4f shell of trivalent Ce, Eu or Yb, the gap in r²SCAN+U usually opens at the 4f levels, and was 4 to 8 times too narrow in our tests on five oxides.", "r²SCAN+U can choose the wrong magnetic order, or give one to a crystal that really has none.", "With a U, an order of the d orbitals can distort a crystal far more than it really does."], "caution": "Some of these results are doubtful; see the notes after them.", "values": {"refractive_index_at_long_wavelengths": 1.77, "electronic_permittivity": 3.14, "refractive_index_at_589_nm": 1.81, "refractive_index_at_589_nm_by_polarisation": {"at 41° from a": 1.72, "at 27° from c": 1.82, "at 24° from b": 1.9}, "birefringence_at_long_wavelengths": 0.141, "birefringence_at_589_nm": 0.179, "abbe_number": 20, "onset_of_direct_absorption_at_1_per_μm_eV": 3.48, "onset_above_band_gap_eV": 0.05, "onset_of_direct_absorption_at_10_per_μm_eV": 3.48, "direct_absorption_at_589_nm_per_μm": 0, "efficiency_of_an_ideal_solar_cell_0.5_μm_thick_by_direct_absorption_percent": 1.2}, "structure": {"cell": {"a": 4.668, "b": 4.799, "c": 6.854, "alpha": 86.21, "beta": 88.85, "gamma": 68.21}, "sites": [["Yb", "1a", 0, 0, 0], ["Mn", "1b", 0, 0, 0.5], ["P", "2i", 0.3612, 0.3521, 0.2638], ["O", "2i", 0.236, 0.2353, 0.4452], ["O", "2i", 0.2452, 0.6979, 0.2617], ["O", "2i", 0.2754, 0.2638, 0.0708], ["O", "2i", 0.277, 0.7866, 0.7251]], "relaxed_in": "r²SCAN+U (U = 1.7 eV on Mn)", "starting_structure": "a calculated one from the Alexandria database"}, "ground_state": {"method": "r²SCAN+U", "program": "dft", "energy_above_hull_meV_per_atom": 46, "magnetic_order": "antiferromagnetic"}, "notes_on_the_results": {"notes": ["The shift to HSE06's gap, of 2.90 eV, is probably set by d or f levels. It would then be false for the other transitions, and this spectrum far from the real one.", "Every transition is moved up by 2.90 eV, which makes the least direct gap 3.48 eV, as in HSE06. The band gap in HSE06 is 3.43 eV, and without phonons nothing is absorbed between the two.", "The transition across r²SCAN+U's least direct gap is forbidden or nearly so: its Kane energy 2|p|²/m is under 0.01 eV. No transition at that point up to 3.0 eV higher has a mean Kane energy of 1 eV. But absorption is strong just above that gap, so the transition across the least direct gap doesn't describe the edge.", "Up to 10 eV, the mean ε₂, smoothed by 0.1 eV, has peaks of 2.5 at 3.6 eV, 0.60 at 4.5 eV, 1.2 at 5.9 eV and 1.8 at 8.1 eV.", "The shift exceeds the gap that it corrects, so the strength of the absorption near the edge is uncertain. Where that absorption is strong, the index is uncertain too, even at long wavelengths. In a magnet one shift for all transitions is crude, and those within an ion's own shell, which colour many such crystals, are missing. r²SCAN+U misplaces the f levels of Yb, so the transitions from or to them are unreliable.", "The remaining notes are on the crystal's structure and ground state.", "The crystal's relaxation began in space group C2/m with 12 atoms in the primitive cell, and didn't keep that symmetry."]}, "run_times": {"this_property": ["HSE06 single point with band energies, with its SCF unconverged (24 atoms, 30 k-points, bands at 9 k-points, spin-polarised): 1.9 min on 16 vCPUs (Intel Xeon).", "HSE06 single point with band energies (24 atoms, 30 k-points, bands at 9 k-points, spin-polarised): 14 min on 16 vCPUs (Intel Xeon).", "r²SCAN+U single point with independent-particle optics (24 atoms, 384 k-points, 85 empty bands, k·p interpolation between the k-points, spin-polarised): 3.1 h on 16 vCPUs (Intel Xeon).", "r²SCAN+U single point with independent-particle optics (24 atoms, 384 k-points, 1 k-point for the optics, 51 empty bands, spin-polarised): 5.2 min on 32 vCPUs (AMD EPYC).", "Together these used 56 vCPU-hours."]}}